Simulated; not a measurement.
{"formula": "SrPbGa4O8", "space_group": "Imm2", "property": "refractive index and optical absorption", "method": {"name": "r²SCAN by independent particles, moved to HSE06's gap, without excitons, local fields, phonons or spin–orbit coupling", "program": "dft", "known_error": "In our tests on 54 crystals with direct gaps over 1.2 eV, it missed the refractive index measured below the gap by 3% on average, while Abbe numbers were about a quarter too high, and absorption near the edge was often only half the measured."}, "notes": ["If p, d or f levels of Pb form a band edge, spin–orbit coupling mixes them, which can shrink the spread between polarisations.", "The onsets share the error of HSE06's gap. In our tests on 56 compounds of Tl, Pb or Bi, HSE06 without spin–orbit coupling missed the measured gap by 0.5 eV on average, and was usually too wide.", "Coordinates of k are in the reciprocal axes of the conventional cell.", "The remaining notes are on the crystal's structure and ground state.", "The gap in r²SCAN is typically 20 to 30% too narrow, by our tests.", "With spin–orbit coupling a gap in r²SCAN is usually too narrow, so it needn't be nearer the real one than the gap without."], "caution": "Some of these results are doubtful; see the notes after them.", "structure": {"cell": {"a": 8.288, "b": 9.277, "c": 5.232}, "sites": [["Sr", "2a", 0, 0, 0], ["Pb", "2b", 0, 0.5, 0.5016], ["Ga", "8e", 0.2106, 0.167, 0.522], ["O", "4c", 0.3045, 0, 0.6549], ["O", "4d", 0, 0.1689, 0.6268], ["O", "8e", 0.2145, 0.1672, 0.1712]], "relaxed_in": "r²SCAN", "starting_structure": "a calculated one, made by putting other elements into a structure from the Materials Project or the Crystallography Open Database and relaxing it with the learned potential PET-OMat"}, "values": {"refractive_index_at_long_wavelengths": 1.89, "electronic_permittivity": 3.56, "refractive_index_at_589_nm": 1.93, "refractive_index_at_589_nm_by_polarisation": {"along a": 1.92, "along b": 1.95, "along c": 1.92}, "birefringence_at_long_wavelengths": 0.025, "birefringence_at_589_nm": 0.035, "abbe_number": 27, "onset_of_direct_absorption_at_1_per_μm_eV": 4.78, "onset_above_band_gap_eV": 0.0, "onset_of_direct_absorption_at_10_per_μm_eV": 4.94, "direct_absorption_at_589_nm_per_μm": 0, "efficiency_of_an_ideal_solar_cell_0.5_μm_thick_by_direct_absorption_percent": 0.0}, "ground_state": {"method": "r²SCAN", "program": "dft", "energy_above_hull_meV_per_atom": 29, "magnetic_order": "none"}, "notes_on_the_results": {"notes": ["Every transition is moved up by 0.87 eV, which makes the least direct gap 4.78 eV, as in HSE06. That is also its band gap.", "The transition across r²SCAN's least direct gap, at the zone-boundary point k = (0.5, 0.5, 0), is allowed: its Kane energy 2|p|²/m is 1.49 eV, as a mean over polarisations (1.4 along a, 3.1 along b and 0.00 along c). Another strong transition lies only 0.15 eV higher, and isn't counted.", "Some polarisation reaches 1 per μm at 4.78 eV, and at 4.97 eV all of them do, a spread of 0.18 eV. By axis, it is first reached at 4.79 eV along a, 4.78 eV along b and 4.97 eV along c.", "Up to 12 eV, the mean ε₂, smoothed by 0.1 eV, has peaks of 3.7 at 5.3 eV, 3.5 at 6.0 eV and 2.6 at 9.2 eV.", "Spin–orbit coupling, which is left out, narrows the least direct gap by 0.35 eV, and may move the onsets by as much."]}, "run_times": {"this_property": ["HSE06 single point with band energies (14 atoms, 32 k-points, bands at 1 k-point): 18 s on 16 vCPUs (Intel Xeon).", "r²SCAN single point with independent-particle optics (14 atoms, 96 k-points, 48-point k-mesh for the optics, 111 bands, k·p interpolation between the k-points): 1.9 min on 4 vCPUs (Intel Xeon).", "r²SCAN single point with independent-particle optics (14 atoms, 96 k-points, 1 k-point for the optics, 30 empty bands): 53 s on 4 vCPUs (Intel Xeon).", "Together these used 16 vCPU-minutes."]}}